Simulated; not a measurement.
{"formula": "TlPb2LaSe4", "space_group": "P2/m", "property": "effective masses", "method": {"name": "r²SCAN+rVV10 without spin–orbit coupling or phonons, as the bare bands' conductivity masses, averaged over each edge's carriers at 300 K", "program": "The DFT code and BoltzTraP2 26.3.1"}, "notes": ["A carrier's mass is the harmonic mean over directions.", "The distance to the next band is the least at one k-point, among the states within 0.1 eV of the edge.", "Spin–orbit coupling on its heavy atoms can change the masses markedly.", "Coordinates of k are in the reciprocal axes of the conventional cell.", "The remaining notes are on the crystal's structure and ground state.", "The ground state's two gaps alone don't show whether spin–orbit coupling has inverted the bands.", "Without spin–orbit coupling, the gap in r²SCAN+rVV10 of a compound of Pb, Bi or Po can be far wider than the real one, as it is in PbTe and Bi₂Te₃.", "With spin–orbit coupling a gap in r²SCAN+rVV10 is usually too narrow, unless the bands are inverted, so it needn't be nearer the real one than the gap without."], "caution": "Some of these results are doubtful; see the notes after them.", "values": {"electron_mass_mₑ": 0.54, "electron_masses_by_direction_mₑ": {"along b": 0.27, "at 9° from [101]": 0.65, "at 10° from [10−1]": 2.9}, "electron_density_of_states_mass_mₑ": 1.3, "effective_density_of_conduction_states_at_300_K_per_cm3": 3.8e+19, "conduction_bottom_at": "zone-boundary point k = (0.5, 0, 0)", "distance_to_the_next_conduction_band_eV": 0.09, "hole_mass_mₑ": 0.26, "hole_masses_by_direction_mₑ": {"along b": 0.17, "at 2° from [101]": 0.27, "along [10−1]": 0.51}, "hole_density_of_states_mass_mₑ": 0.26, "effective_density_of_valence_states_at_300_K_per_cm3": 3.4e+18, "valence_top_at": "Γ", "distance_to_the_next_valence_band_eV": 1.38}, "structure": {"cell": {"a": 7.535, "b": 4.383, "c": 7.629, "beta": 108.77}, "sites": [["Tl", "1a", 0, 0, 0], ["Pb", "1e", 0.5, 0.5, 0], ["Pb", "1g", 0.5, 0, 0.5], ["La", "1f", 0, 0.5, 0.5], ["Se", "2m", 0.2463, 0, 0.7371], ["Se", "2n", 0.2545, 0.5, 0.2677]], "relaxed_in": "r²SCAN+rVV10", "starting_structure": "a calculated one from the Alexandria database"}, "ground_state": {"method": "r²SCAN+rVV10", "program": "dft", "energy_above_hull_meV_per_atom": 46, "magnetic_order": "none"}, "notes_on_the_results": {"notes": ["Spin–orbit coupling may invert these bands, which would make these masses false."], "on_the_method": {"known_error": "Spin–orbit coupling takes much of this crystal's gap, so these masses can be far off, which our tests don't cover."}}, "run_times": {"this_property": ["r²SCAN+rVV10 single point with band energies, 5 runs (8 atoms, 96 k-points): from 6 s (bands at 72 k-points) to 21 s (bands at 320 k-points) on 16 vCPUs, summing to 75 s.", "BoltzTraP2, band interpolation and Boltzmann transport (8 atoms, 4 bands, 585 irreducible k-points): 5 s on 4 vCPUs (Intel Xeon).", "Together these used 20 vCPU-minutes."]}}